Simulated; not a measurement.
{"step": "MoO2Cl2* → MoOCl2* + O*", "covered_by": "Si*, 12 in the cell, or 8.9 a nm²", "face": "Mo₃Si(110)", "about": "Part of a network of reactions for the thermal atomic layer deposition of Mo3Si on itself. The slab was cut from the crystal at rev-vdW-DF2's lattice (a = 4.891 Å), and is 6.7 Å thick, with its lowest 44% of atoms held and Si outermost. In rev-vdW-DF2 it had the lowest surface energy of 15 endings of 5 low-index faces that aren't polar, each in its smallest cell, at chemical potentials midway between those of the film's equilibria with its two neighbouring solids. In rev-vdW-DF2's tests of this slab with Cl, CO and an adatom, a finer k-mesh than the energies' moved an energy of adsorption by up to 0.008 eV (0.5%), a wider cell (where the site was the same) by 0.005 eV (0.3%), and more held layers by 0.05 eV (3.1%), where the percentages are of those energies' mean size.", "method": "Plane-wave PAW DFT in our DFT code. rev-vdW-DF2 made the structures and vibrations, from starts that learned potentials proposed, and r²SCAN+rVV10, optB88-vdW and RPBE are single points on those structures. optB88-vdW is close kin to rev-vdW-DF2, so their agreement shows little. RPBE has no dispersion, so it binds large fragments too weakly, to the slab and to each other. A star marks what is adsorbed. Energies are electronic, with no zero-point energy unless they say so. PET-MAD ran with D3 dispersion. The slab is Mo48Si24, with its lowest 32 atoms held, in a cell of 1.35 nm² by 25 Å, with a dipole correction. Its k-mesh is 2×2 shifted for structures and 3×3 shifted for energies, which are extrapolated from a Gaussian smearing of 0.2 eV. Each energy had a search for lower electronic states. rev-vdW-DF2's also tested for a magnet, and the other methods have spin only where it found one. In a bond or a structure the slab's atoms are marked (s) and the layer's (l), and z is from the slab's highest atom under the layer alone. Atoms count as bonded within 1.22 times the sum of their covalent radii plus 0.1 Å, and hollows of different stacking aren't told apart. Wavenumbers are with the slab held still, so by the reduced mass the stretch of a bond to one of its atoms is too low, by up to about half where that atom is much the lighter. The layer is held still too, so the stretch of a heavy atom's bond to one of its light atoms can be several times too low. The layer serves as the surface. Its atoms stay near their places in the lowest arrangement found in which all touch the slab, and none of the slab's moves by over about 1.8 Å. Each energy is taken against that layer alone. Whatever the equation names is added to the whole layer. Whether such a layer would form, or last at a process's temperature, isn't tested here. Each reactant and product is at its lowest found, in a cell of its own with the whole layer.", "the_layer_alone_in_rev-vdW-DF2": {"copies_by_their_bonds": {"Si to 3 Mo and 2 Si": 6, "Si to 2 Mo and 2 Si": 4, "Si to 3 Mo and 1 Si": 2}, "contacts_of_bonding_length_between_copies": {"Si–Si": 9}}, "search": "The learned potential PET-MAD began 18 scans and 40 guesses with the bonds half made, and refined the lowest. DFT tried 3 of its lowest paths, and a lower one may exist. Moves between sites are taken to be faster than the step.", "known_errors": ["Against 15 barriers of small molecules on Ru, Rh, Ir and NiAl, derived from measurements (three are those of functionals that match molecular beams, one of them RPBE), the mean absolute error was 0.41 eV (46% of the mean size) in rev-vdW-DF2, 0.50 (55%) in r²SCAN+rVV10, 0.35 (39%) in optB88-vdW and 0.16 (18%) in RPBE. On average rev-vdW-DF2 put the 7 from the gas 0.56 eV (77%) too low, the 5 splittings on the surface 0.29 eV (31%) too low and the 3 recombinations 0.28 eV (22%) too high. In rev-vdW-DF2, 29 differences between them of over 0.2 eV (0.87 on average) were 58% off, and 86% had the right sign. So rev-vdW-DF2 missed our pass mark (0.2 eV and 25%, with differences under 50% off and 85% right in sign). RPBE met it. Trends between faces are barely tested. No measured case had a halogen, a precursor or a large ligand, or was on Mo or a silicide.", "In all 26 whole reactions that were checked against tabulated enthalpies (of metal halides, carbonyls and RuO₄), all four methods put the way from the gaseous precursor to the film too far uphill, by a mean 1.6 to 1.9 eV a molecule (47% to 57% of the mean size). Their spread doesn't show this error, and how it's shared among the steps is unknown.", "That check is of clean faces. Among spectators only two values were checked, water's binding among O on Ru and CO's barrier to burning among O on Rh (with 0.44 of a layer, against the measured 0.5), and the mean absolute error was 0.18 eV (20% of the mean size) in rev-vdW-DF2, 0.33 (37%) in r²SCAN+rVV10, 0.18 (21%) in optB88-vdW and 0.27 (30%) in RPBE. These are too few for a pass.", "A lower arrangement may exist. A fragment that is no step's reactant has seldom had such a start.", "Of 161 random states and tops on covered faces, a search twice as long from another seed found one lower by over 0.1 eV for 29 (18%), by 1.12 eV at most, and only a higher one for 25. It found one for 1 of the 2 that had none.", "In 14 random cases with no spin in the narrower cells, VASP's r²SCAN+rVV10 gave the saddles' heights over their two ends within 0.008 eV of this program's on average (1.0% of their mean size), and 0.04 eV at worst."], "outcome": "The top is a saddle that was converged on DFT's forces, with a negative curvature along its mode. DFT relaxations from its two sides gave the structures before and after it. Those could stop at 0.05 eV/Å, so either may be a shelf and no true minimum.", "top_above_the_reactants_eV": {"covered": {"rev-vdW-DF2": 0.44, "r²SCAN+rVV10": 0.54, "optB88-vdW": 0.41, "RPBE": 0.46, "range": "0.13 eV, 28% of their mean size (0.13 eV without RPBE)"}, "clean": {"rev-vdW-DF2": 0.72, "r²SCAN+rVV10": 0.72, "optB88-vdW": 0.7, "RPBE": 0.55}}, "top_above_the_free_molecule_eV": {"covered": {"rev-vdW-DF2": -2.11, "r²SCAN+rVV10": -2.45, "optB88-vdW": -2.22, "RPBE": -0.55, "range": "1.90 eV, 104% of their mean size (0.34 eV without RPBE)", "signs": "agree"}, "clean": {"rev-vdW-DF2": -2.25, "r²SCAN+rVV10": -2.47, "optB88-vdW": -2.26, "RPBE": -0.42}}, "rise_of_the_top_from_the_clean_face_eV": {"rev-vdW-DF2": 0.14, "r²SCAN+rVV10": 0.02, "optB88-vdW": 0.03, "RPBE": -0.13, "range": "0.27 eV, of values near zero (0.12 eV without RPBE)", "signs": "differ, but only by RPBE's"}, "rates": {"about": "By transition-state theory, at kT/h over the highest in free energy of the top and the two sides, with no tunnelling, diffusion or count of equivalent paths. Where two fragments meet, a constant is per site, and is to be multiplied by both coverages. The adsorbate's atoms vibrate harmonically on a rigid slab, with imaginary modes and those under 50 cm⁻¹ raised to that, which understates the entropy of what is loosely bound. They leave out the layer's own vibrations and the entropy of its arrangements. The products apart have no energy here, so no rise to them is counted.", "°C": [200, 300, 400], "forward": {"rev-vdW-DF2_zero_point_change_to_the_top_eV": -0.01, "rev-vdW-DF2_prefactor_over_the_top_at_300_°C_per_s": "3.7e+12", "log10_rate_constant_per_s": {"rev-vdW-DF2": [8.0, 8.8, 9.4], "r²SCAN+rVV10": [7.0, 8.0, 8.7], "optB88-vdW": [8.3, 9.1, 9.6], "RPBE": [7.8, 8.6, 9.2], "range": [1.3, 1.1, 0.9], "range_without_RPBE": [1.3, 1.1, 0.9]}}, "from_the_gas": {"about": "Of an ideal gas that is trapped at every collision, and then either leaves or takes this step, on 15 sites a nm².", "collisions_per_site_and_s_at_10_Pa": [5700.0, 5200.0, 4800.0], "log10_chance_per_collision": {"rev-vdW-DF2": [0.0, 0.0, 0.0], "r²SCAN+rVV10": [0.0, 0.0, 0.0], "optB88-vdW": [0.0, 0.0, 0.0], "RPBE": [-0.4, -1.1, -1.6], "range": [0.4, 1.1, 1.6], "range_without_RPBE": [0.0, 0.0, 0.0]}}}, "in_rev-vdW-DF2": {"apart": {"MoO2Cl2*": "Mo to 4 Si; O to 2 Si; O to 1 Si"}, "along_the_path": {"before": {"eV_against_the_top_on_the_structures_mesh": -0.43, "parting_Mo1–O4_Å": 2.33, "bonded": "Mo to 4 Si; O to 2 Si; O to 1 Si"}, "top": {"eV_against_the_top_on_the_structures_mesh": 0.0, "parting_Mo1–O4_Å": 3.5, "bonded": "Mo to 1 Mo and 4 Si; O to 2 Si; O to 1 Si"}, "after": {"eV_against_the_top_on_the_structures_mesh": -0.13, "parting_Mo1–O4_Å": 3.73, "bonded": "Mo to 1 Mo and 3 Si; O to 2 Si; O to 1 Si"}}, "at_the_top": {"bonds_to_the_slab_Å": {"Mo1–Si(s)": [2.49], "Mo1–Si(l)": [2.56, 2.9, 2.93], "Mo1–Mo(s)": [3.05], "O4–Si(l)": [1.68, 1.72], "O5–Si(l)": [1.65]}, "own_bonds_Å": {"Mo1–Cl2": 2.32, "Mo1–Cl3": 2.34, "Mo1–O5": 1.97}, "bader_charge_e": -2.61, "bader_charges_e": {"Mo1": 1.28, "Cl2": -0.51, "Cl3": -0.47, "O4": -1.6, "O5": -1.3}, "work_function_eV": {"the_layer_alone": 4.97, "with_it": 5.57}, "wavenumbers_cm-1": "17i 59 72 86 108 149 164 192 235 323 336 485 513 587 640", "structure_Å": "Mo1 0.00 0.00 2.04; Cl2 -0.50 2.11 2.86; Cl3 -1.01 -1.03 3.89; O4 0.96 -3.36 1.96; O5 1.78 -0.55 2.68; Mo(s) -0.83 1.04 -0.70; Si(s) 0.75 -0.92 -0.14; Si(l) -2.20 -0.49 0.84; Si(l) -0.37 -2.74 1.07; Si(l) 2.81 -0.36 1.40; Si(l) 2.30 -3.51 0.95"}}, "doubts": ["Some of these results are doubtful; see the notes after them."], "notes_on_the_results": {"doubts": ["In rev-vdW-DF2 1 of 6 starts of MoO2Cl2* didn't stay as they were. The lowest of those became MoO2Cl* + Cl*, 0.16 eV above the given state, which may be short-lived.", "On PET-MAD 12 of 112 starts of MoO2Cl2* on the clean face broke up, so it may split as it lands. Its state is only the lowest that stayed whole."]}, "run_times": ["a search for a fragment's layers with the learned potential PET-MAD (104 atoms): 2,033 s on 16 vCPUs (AMD EPYC).", "anneals by molecular dynamics, and relaxations with a learned potential, and not DFT (84 atoms): 94 s on one shared H100.", "relaxations with a learned potential, and not DFT (84 atoms): 1 s on one shared H100.", "rev-vdW-DF2 relaxation of a slab in our DFT code, 5 runs (84 atoms): 54 to 102 s each on 16 vCPUs (AMD EPYC, Intel Xeon).", "rev-vdW-DF2 single point on a slab in our DFT code, with a search for lower electronic states, 4 runs (84 to 89 atoms): 22 to 727 s each on 16 vCPUs (AMD EPYC, Intel Xeon).", "a search for a fragment's poses with the learned potential PET-MAD (89 atoms): 903 s on 16 vCPUs (AMD EPYC).", "a search for a step's saddles with the learned potential PET-MAD (89 atoms): 944 s on 16 vCPUs (Intel Xeon).", "rev-vdW-DF2 search for a saddle and its ends in our DFT code, with the learned potential PET-MAD choosing the steps (89 atoms): 1,176 s on 16 vCPUs (AMD EPYC).", "r²SCAN+rVV10 single point on a slab in our DFT code, with a search for lower electronic states, 2 runs (84 to 89 atoms): 208 to 233 s each on 16 vCPUs (AMD EPYC, Intel Xeon).", "optB88-vdW single point on a slab in our DFT code, with a search for lower electronic states, 2 runs (84 to 89 atoms): 70 to 102 s each on 16 vCPUs (Intel Xeon).", "RPBE single point on a slab in our DFT code, with a search for lower electronic states, 2 runs (84 to 89 atoms): 38 to 61 s each on 16 vCPUs (AMD EPYC, Intel Xeon).", "rev-vdW-DF2 force constants of an adsorbate by finite differences in our DFT code (89 atoms): 771 s on 16 vCPUs (Intel Xeon)."]}